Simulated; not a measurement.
{"formula": "Na14Mg2Te9", "space_group": "P-3", "property": "point defect", "of": {"defect": "interstitial H"}, "method": {"name": "HSE06 supercell at one k-point, with the atoms held where r²SCAN+rVV10 left them after a search in PBEsol, and corrected for its size", "program": "VASP 6.6.1, with our DFT code for the band gap and the permittivities, and pydefect 0.10.1 for the correction", "known_error": "Hydrogen's levels were 0.09 eV from measured ones on average in eight semiconductors, though in wide gaps it came out deep where a shallow state is also seen."}, "notes": ["Charges from +1 to −1 were calculated, in a supercell of 75 atoms whose images lie 15.1 Å apart. There, at one mean-value k-point, away from Γ, VASP relaxed eleven defect structures with PBEsol, and then, with r²SCAN+rVV10, the best at each charge that the defect held. A relaxation stops, often at its first step in the second functional, once it is predicted to gain under 4 meV more in the first or 8 meV in the second, and that gain is counted. One that runs out of steps may have up to 50 meV left. The size correction (after Kumagai and Oba) uses a static permittivity of 6.5 to 6.7 by axis.", "Only its likeliest places were calculated, so a lower one may have been missed. Only the nearest neighbours are listed, so longer bonds may be left out.", "The remaining notes are on the crystal's structure and ground state.", "The gap in r²SCAN+rVV10 is typically 20 to 30% too narrow, by our tests.", "With spin–orbit coupling a gap in r²SCAN+rVV10 is usually too narrow, so it needn't be nearer the real one than the gap without."], "caution": "Some of these results are doubtful; see the notes after them.", "values": {"host_band_gap_eV": 3.03, "stable_charges": [1, -1], "transition_levels": [{"charges": "+1/-1", "above_valence_band_eV": 1.78, "below_conduction_band_eV": 1.25}]}, "structure": {"cell": {"a": 8.786, "c": 12.303}, "sites": [["Na", "2c", 0, 0, 0.251], ["Na", "6g", 0.0241, 0.3498, 0.0891], ["Na", "6g", 0.0538, 0.682, 0.4078], ["Mg", "2d", "1/3", "2/3", 0.7422], ["Te", "1a", 0, 0, 0], ["Te", "2d", "1/3", "2/3", 0.9715], ["Te", "6g", 0.0465, 0.6938, 0.6629]], "relaxed_in": "r²SCAN+rVV10", "starting_structure": "a calculated one from the Alexandria database"}, "ground_state": {"method": "r²SCAN+rVV10", "program": "our DFT code", "energy_above_hull_meV_per_atom": 7, "magnetic_order": "none"}, "notes_on_the_results": {"notes": ["VASP then ran HSE06 on three of the defect's structures and on the perfect cell, with the atoms held. Those are the states that were stable in r²SCAN or might become so, and the hybrid hasn't tested any other charge. The valence-band top is the perfect cell's highest level, moved by r²SCAN's step from its k-point to the true top, and the gap of 3.0 eV is HSE06's by our DFT code. These values leave out spin–orbit coupling, which narrows the ground state's gap by 0.23 eV.", "As the Fermi level rises through the gap, the defect's charge goes from +1 to −1. (+1/−1) lies 1.78 eV above the valence-band top and 1.25 eV below the conduction-band bottom. It takes more than one electron at once (negative U), and there the charge 0 lies 0.38 eV higher.", "Counting from the valence-band top, the study from r²SCAN+rVV10's energies, in the same gap, has (+1/−1) at 1.68 eV.", "At a charge of +1, it has 1 Te at 1.68 Å. At a charge of −1, it has 3 Na at 2.18 Å.", "HSE06 often makes so wide a gap too narrow, by a few tenths of an eV or, in the widest, by over 2 eV, so levels may lie further from one edge or both than is given, and one just inside the true gap may be missed.", "The remaining notes are on the crystal's structure and ground state.", "The ground state's band edges weren't searched for again with spin–orbit coupling, so its gap with that may be too wide."]}, "run_times": {"this_property": ["Our DFT code, r²SCAN single point (25 atoms, 18 k-points): 22 s on 4 vCPUs (Intel Xeon).", "Our DFT code, r²SCAN single point (25 atoms, 48 k-points): 14 s on 16 vCPUs (Intel Xeon).", "Our DFT code, r²SCAN single point with band energies, 3 runs (25 atoms): from 15 s (24 k-points, bands at 4 k-points) to 28 s (18 k-points, bands at 37 k-points) on 16 vCPUs (Intel Xeon), summing to 67 s.", "Our DFT code, HSE06 single point with band energies (25 atoms, 18 k-points, bands at 2 k-points): 3.5 min on 32 vCPUs (Intel Xeon).", "Our DFT code, r²SCAN DFPT Γ-point phonons, permittivity and Born charges with their ground state (25 atoms, 18 k-points, further k-points of its own for the field's response): 3.1 min on 16 vCPUs (Intel Xeon).", "pydefect, finite-size charge corrections, 13 runs: 2 to 3 s each on 4 vCPUs, summing to 31 s.", "Its runs, timed or not, include those on the perfect crystal, and the semilocal search for the defect's structures."]}}